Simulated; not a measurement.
{"formula": "Ra2ZnIrO6", "space_group": "Fm-3m", "property": "refractive index and optical absorption", "method": {"name": "r²SCAN by independent particles, moved to HSE06's gap, without excitons, local fields, phonons or spin–orbit coupling", "program": "dft", "known_error": "We have no test on magnets, and in our tests on 54 other crystals with direct gaps over 1.2 eV, it missed the refractive index measured below the gap by 3% on average."}, "notes": ["Spin–orbit coupling, which is left out, may change the gap and this spectrum.", "The onsets share the error of HSE06's gap. In our one test on a magnet of a 4d or 5d metal HSE06's gap was about 2 eV wider than the measured one, and in 44 magnetic insulators of 3d metals it missed by 0.7 eV on average.", "The remaining notes are on the crystal's structure and ground state.", "Nearly all the compounds of Ra from which the hull is built are copies of like elements' compounds, so a missing competing phase is likelier than usual.", "With spin–orbit coupling a gap in r²SCAN is usually too narrow, so it needn't be nearer the real one than the gap without.", "The magnetic orders were compared without spin–orbit coupling, which is strong on Ir, and can change which is lowest.", "r²SCAN can choose the wrong magnetic order, or give one to a crystal that really has none."], "caution": "Some of these results are doubtful; see the notes after them.", "values": {"refractive_index_at_long_wavelengths": 2.55, "electronic_permittivity": 6.52, "refractive_index_at_589_nm": 3.34, "abbe_number": null, "onset_of_direct_absorption_at_1_per_μm_eV": 2.0, "onset_above_band_gap_eV": 0.16, "onset_of_direct_absorption_at_10_per_μm_eV": 2.24, "direct_absorption_at_589_nm_per_μm": 2.5, "efficiency_of_an_ideal_solar_cell_0.5_μm_thick_by_direct_absorption_percent": 21.6}, "structure": {"cell": {"a": 8.215}, "sites": [["Ra", "8c", 0.25, 0.25, 0.25], ["Zn", "4a", 0, 0, 0], ["Ir", "4b", 0.5, 0.5, 0.5], ["O", "24e", 0.2621, 0, 0]], "relaxed_in": "r²SCAN", "starting_structure": "a guess, made by putting other elements into another crystal's structure, with its cell estimated from like compounds, by learned potentials and a fit to DFT's volumes"}, "ground_state": {"method": "r²SCAN", "program": "dft", "energy_above_hull_meV_per_atom": 3, "magnetic_order": "antiferromagnetic"}, "notes_on_the_results": {"notes": ["Every transition is moved up by 1.12 eV, which makes the least direct gap 1.86 eV, as in HSE06. The band gap in HSE06 is 1.83 eV, and without phonons nothing is absorbed between the two.", "The transition across r²SCAN's least direct gap is weak: its Kane energy 2|p|²/m is 0.03 eV, as a mean over polarisations. That is summed over the 2 transitions within about 0.03 eV of the lowest. No transition at that point up to 3.0 eV higher has a mean Kane energy of 1 eV.", "Some polarisation reaches 1 per μm at 1.96 eV, and at 2.09 eV all of them do, a spread of 0.14 eV.", "Up to 9 eV, the mean ε₂, smoothed by 0.1 eV, has peaks of 7.3 at 2.4 eV, 4.9 at 3.0 eV, 9.3 at 3.8 eV and 4.3 at 7.1 eV.", "Light of 589 nm lies above the direct gap, so the index there is the real part of a complex one, which we haven't tested and which can change fast with the wavelength. The mean index doesn't rise from 656 nm to 486, where it is 2.98 and 2.19, so it has no Abbe number.", "Sunlight (AM1.5G) offers 18.7 mA/cm² above the band gap of 1.83 eV, of which a film 500 nm thick on a mirror, with no reflection at its front, absorbs 15.3. With only the radiative loss of a perfect absorber with that gap, a film's efficiency would be 21.6%. That is as uncertain as the absorption near the edge.", "The shift exceeds the gap that it corrects, so the strength of the absorption near the edge is uncertain. Where that absorption is strong, the index is uncertain too, even at long wavelengths. In a magnet one shift for all transitions is crude, and those within an ion's own shell, which colour many such crystals, are missing. Its magnetic order, with its orbitals, has less symmetry than the given structure, and so adds to any difference between polarisations. Domains, or warmth, would average that part out. If p, d or f levels of Ir form a band edge, spin–orbit coupling mixes them, which can brighten a weak or forbidden transition, though not one that parity forbids, and can shrink the spread between polarisations.", "The order of its spins splits polarisations that the given structure makes alike, so the spread of the onsets is unsure, and the birefringence may owe something to that order.", "The remaining notes are on the crystal's structure and ground state.", "Without a U, the gap in r²SCAN of a compound with moments on an open d shell can be several times too narrow."]}, "run_times": {"this_property": ["HSE06 single point with band energies (20 atoms, 3×3×3 k-mesh, bands at 7 k-points, spin-polarised): 47 s on 32 vCPUs (Intel Xeon).", "r²SCAN single point with independent-particle optics, 2 runs (20 atoms, 150 k-points, spin-polarised): 32 s (1 k-point for the optics, 56 empty bands) and 14 min (90 empty bands, k·p interpolation between the k-points) on 16 vCPUs (Intel Xeon).", "Together these used 4.3 vCPU-hours."]}}